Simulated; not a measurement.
{"material": "amorphous Al₈₃Hf₁₇ oxynitride with 28% N", "nominal_atomic_percent": {"Al": 34.72, "Hf": 7.11, "N": 16.29, "O": 41.88}, "how_its_cells_were_made": "The learned potential PET-MAD-S 1.6 cooled 6 melts of about 98 atoms (starting temperature 3600 to 4000 K) at 80 to 89 K/ps, with its pressure corrected to DFT's, to 45% of their starting temperature, and then to 300 K in a few ps. VASP, in r²SCAN+rVV10 without spin, then relaxed each glass's atoms and volume at 0 K. Springs kept the hot anions from pairing. So fast a quench leaves more disorder than a real glass has, and the composition may really crystallise or unmix.", "cell": "Number 5 of 6. One cell's values scatter about the glass's.", "atoms_in_the_cell": {"Al": 34, "Hf": 7, "N": 16, "O": 41}, "structure": {"method": "A learned potential's quench, last relaxed in r²SCAN+rVV10 by our DFT code.", "cubic_cell_side_angstrom": 10.304, "positions_angstrom": {"Al": [[9.49, 6.5, 3.65], [9.88, 9.25, 2.0], [6.02, 4.9, 10.04], [7.17, 4.41, 2.36], [9.56, 3.7, 6.66], [2.58, 9.48, 0.27], [5.3, 9.15, 1.89], [0.01, 3.49, 3.54], [3.22, 3.32, 7.91], [1.02, 6.27, 1.76], [8.39, 3.14, 9.7], [7.63, 0.28, 10.07], [0.34, 4.38, 9.56], [5.13, 7.32, 6.33], [5.12, 8.65, 9.2], [1.79, 9.32, 5.45], [3.36, 3.84, 0.03], [7.32, 2.68, 4.5], [4.87, 4.58, 5.5], [1.25, 1.93, 6.03], [0.03, 1.51, 1.19], [8.91, 0.84, 7.7], [7.49, 0.26, 2.68], [4.22, 3.26, 3.08], [10.2, 6.91, 6.43], [6.54, 9.99, 5.68], [6.66, 2.8, 7.5], [6.73, 7.29, 4.07], [3.62, 0.31, 7.55], [9.14, 9.22, 5.09], [4.4, 6.49, 1.33], [7.93, 8.68, 7.85], [5.0, 1.52, 5.14], [3.34, 7.5, 3.67]], "Hf": [[2.28, 0.63, 2.94], [2.05, 5.28, 5.46], [4.63, 1.26, 0.44], [7.24, 7.2, 1.17], [10.26, 8.06, 9.59], [2.83, 6.38, 8.7], [7.84, 5.79, 7.75]], "N": [[4.17, 5.46, 10.05], [2.0, 7.94, 9.75], [0.72, 3.57, 5.33], [2.05, 4.13, 9.07], [3.6, 2.79, 1.48], [1.02, 10.21, 1.18], [3.91, 10.16, 9.31], [6.62, 0.96, 4.3], [6.3, 0.45, 1.16], [9.2, 4.25, 8.45], [7.82, 6.1, 2.86], [8.15, 9.95, 6.48], [5.31, 7.9, 0.54], [7.61, 1.74, 8.75], [9.28, 7.38, 8.01], [3.7, 10.07, 1.71]], "O": [[0.77, 2.16, 2.66], [3.47, 6.91, 5.32], [8.75, 0.69, 1.27], [6.77, 9.33, 9.04], [5.8, 8.51, 5.16], [6.37, 4.36, 8.27], [9.07, 5.43, 6.15], [9.26, 9.92, 8.98], [4.36, 7.51, 7.96], [8.46, 7.64, 4.74], [9.15, 9.99, 3.49], [5.44, 2.97, 6.08], [0.14, 7.63, 2.52], [6.74, 7.46, 7.29], [1.34, 0.64, 4.88], [8.51, 3.29, 3.35], [8.85, 8.39, 0.74], [10.01, 2.9, 0.19], [5.96, 5.93, 5.41], [4.37, 2.72, 9.15], [2.74, 6.52, 2.21], [1.39, 6.17, 7.2], [7.23, 3.69, 0.62], [2.77, 1.87, 7.01], [2.78, 9.38, 6.78], [5.15, 0.47, 6.56], [5.99, 3.56, 3.54], [2.46, 9.01, 3.84], [0.63, 6.46, 4.79], [7.93, 2.98, 6.16], [0.24, 5.05, 2.78], [3.63, 4.69, 6.86], [3.74, 1.77, 4.01], [5.81, 5.39, 1.56], [4.94, 7.45, 2.99], [10.19, 1.87, 7.14], [3.59, 4.44, 4.25], [0.26, 8.66, 5.92], [0.33, 5.96, 0.15], [7.34, 6.15, 9.79], [6.93, 8.79, 2.71]]}}, "density": {"method": "The volume that VASP's r²SCAN+rVV10 gave after the learned potential's quench.", "known_error": "It was 4% from the measured density (root mean square) in 45 oxide glasses and dense films.", "g_per_cm3": 4.62}, "thermal_conductivity": {"method": "Calculated by the harmonic theory of Allen and Feldman, in r²SCAN+rVV10 without spin, by our plane-wave PAW DFT code. That relaxed the cell's atoms again at its volume, to 0.003 eV/Å, and found its force constants by perturbation theory, at 500 eV and Γ. They were interpolated to 4×4×4 wavevectors, with the long-ranged forces of the Born charges. A mode's diffusivity sums its couplings to the others by the heat flux, and we gave that sum's delta function a Gaussian's standard deviation of 1.5 meV, which is four spacings of the lower half of the modes. The modes have Bose–Einstein statistics, and the structure is frozen at every temperature. Anharmonicity, the long free paths of sound waves, any electrons' heat and a film's interfaces are left out.", "known_error": "It usually reads low, and it failed its check on films. For about 55 bulk oxide glasses at room temperature, it gave a median 0.8 of the measured value, and 0.65 to 1.1 for eight in ten. About a quarter of those were measured as diffusivities, which we multiplied by our own heat capacities. For 19 oxide and nitride films the median was 0.8 too, but that range was 0.5 to 1.6, and it predicted the changes between one laboratory's films no better than assuming none. In–Zn and In–Ga–Zn oxides read 0.45 to 0.75, and no oxide of Hf or Zr could be checked. Other temperatures are nearly unchecked, and the cold values can be much lower still, as Si₃N₄'s was at 100 K.", "at_300_k_w_per_m_k": 1.13, "along_x_y_and_z_at_300_k_w_per_m_k": [1.1, 1.1, 1.19], "by_temperature_w_per_m_k": {"100 K": 0.405, "150 K": 0.657, "200 K": 0.86, "250 K": 1.01, "300 K": 1.13, "400 K": 1.27, "500 K": 1.36, "600 K": 1.41}}, "dielectric_response": {"method": "Perturbation theory in r²SCAN+rVV10 by our DFT code, on a shifted 2×2×2 mesh, with the ions' part from the harmonic modes at Γ. One soft mode can dominate that part in a cell.", "known_error": "These weren't themselves checked against measurements. In 356 oxide cells both constants were a median 2% above those of a method in VASP, whose static constant erred by about 25% against measured oxides. That one was 1.6 to 1.8 times too high for five of nine films with much La or Zr, and only 0.4 to 0.6 of the four highest measured constants, those of Nb₂O₅, SrTa₂O₆, LaLuO₃ and a bismuth borate.", "electronic_dielectric_constant": 3.64, "static_dielectric_constant": 11.2, "mean_born_charges_e": {"Al": 2.76, "Hf": 4.43, "N": -2.44, "O": -2.1}}, "run_times": ["r²SCAN+rVV10 relaxation, perturbation theory with a field and Allen–Feldman sums in our DFT code (98 atoms): 456 s on 16 vCPUs (AMD EPYC)."]}